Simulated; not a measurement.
{"formula": "Cs2IrI2Br4", "space_group": "I4/mmm", "property": "magnetic ground state among collinear orders", "method": {"name": "r²SCAN+rVV10", "program": "Our DFT code, and our DFT code for spin–orbit coupling, in r²SCAN's locally collinear form", "known_error": "On oxides and halides that come out as metals without a U in our tests, it told rightly whether a magnet has a net moment or is an antiferromagnet in 25 of 44, and gave moments to 32 of 38 that have no magnetic order. Its competing phases and elements may have used any of our builds. Put on one zero, their energies agreed within 0.13 meV per atom in nine of ten, but about one magnetic run in fifty ended in another state."}, "notes": ["The moments are spins alone, and a site's is that within a sphere whose radius is about 0.4 of its atom's shortest bond. That holds only a third to three quarters of a 4d or 5d ion's spin.", "The values with spin–orbit coupling rest on a further run, with no atom moved and the spins started along c. All the others leave it out.", "The ground state's two gaps alone don't show whether spin–orbit coupling has inverted the bands.", "Without a U, r²SCAN+rVV10 can turn an insulating oxide or halide with moments into a metal.", "The magnetic orders were compared without spin–orbit coupling, which is strong on Ir, and can change which is lowest.", "r²SCAN+rVV10 can give a metal moments that are too large, or that the real one lacks, and can choose the wrong order."], "caution": "Some of these results are doubtful; see the notes after them.", "values": {"magnetic_order": "ferromagnetic", "kind_of_order_is_decided_in_this_method": true, "net_moment_μB_per_formula_unit": 1.0, "magnetisation_T": 0.037, "site_moments_μB": {"Ir": 0.46, "I": 0.08}, "spin_polarisation_at_fermi_level_percent": -100, "whole_band_gap_of_the_insulating_spin_eV": 1.59, "with_spin_orbit": {"sizes_of_spin_moments_μB": {"Ir": 0.25}, "net_spin_moment_μB_per_formula_unit": 0.62}, "without_it_on_the_same_k_points": {"sizes_of_spin_moments_μB": {"Ir": 0.46}, "net_spin_moment_μB_per_formula_unit": 1.0}, "list_of_orders": [{"order": "parallel spins", "energy_meV_per_magnetic_atom": 0}, {"order": "spins opposed in 1/4 of the Ir–Ir pairs at 7.48 Å", "energy_meV_per_magnetic_atom": 10.7}, {"order": "spins opposed in half of the Ir–Ir pairs at 7.48 Å", "energy_meV_per_magnetic_atom": 22}, {"order": "spins opposed in all of the Ir–Ir pairs at 7.48 Å (0.3 μB on Ir)", "energy_meV_per_magnetic_atom": 45}]}, "structure": {"cell": {"a": 7.958, "c": 9.858}, "sites": [["Cs", "4d", 0, 0.5, 0.25], ["Ir", "2a", 0, 0, 0], ["I", "4e", 0, 0, 0.2697], ["Br", "8h", 0.2224, 0.2224, 0]], "relaxed_in": "r²SCAN+rVV10", "starting_structure": "a calculated one from the Alexandria database"}, "ground_state": {"method": "r²SCAN+rVV10", "program": "Our DFT code, and our DFT code for spin–orbit coupling, in r²SCAN's locally collinear form", "energy_above_hull_meV_per_atom": 21}, "repeats": [{"of": "relaxation and ground state", "report": ["VASP relaxed Cs₂IrI₂Br₄ again in r²SCAN+rVV10, from our DFT code's structure but with its own starting spins, with VASP's own PAW files and energies of the elements. Our DFT code's values are in brackets.", "It has space group I4/mmm, with a = 7.967 Å (7.958 Å), c = 9.896 Å (9.858 Å), and no atom shifted by more than 0.013 Å within the cell.", "Formation energy: −1.069 eV per atom (−1.068).", "Volume: 34.89 Å³ per atom (34.68).", "Gap: 0.00 eV (0.00).", "Net moment: 1.00 μB per formula unit (1.00).", "Largest site moment: 0.46 μB (0.46).", "Magnetism: ferromagnetic, with a net moment of 1.00 μB per formula unit (μ₀M = 0.037 T). The moments within atomic spheres, whose radii are about 0.4 of each atom's shortest bond and so grow with it, are Ir 0.46, I 0.09 μB.", "This is the lowest state found from seven collinear starts. On the structure relaxed from parallel spins, rougher runs with fewer k-points give the states these energies in meV per Ir, by the share of Ir–Ir pairs that are opposed: parallel, 0; 1/4 at 7.50 Å, +15.3; half at 7.50 Å, +28; no moments, +34; all at 7.50 Å (0.3 μB on Ir), +57. With each relaxed and with the full k-points, the best other state of short period (half at 7.50 Å) lies 26 meV per Ir higher. An order that turns over less often, as with two layers up and two down, or unevenly, as with one spin in four, lies closer to parallel spins, at +10.3 meV per Ir with the full k-points, but isn't counted as the best other state.", "The Ir ions lie on a symmetry axis with their d level partly filled. Uniform strains that split it led to no clearly lower state, but no run started from a Jahn–Teller distortion that alternates from ion to ion. So r²SCAN+rVV10 could have missed a gap that needs such a distortion, or an order of the orbitals or charges."], "run_times": {"this_calculation": ["VASP, r²SCAN+rVV10 single point, 7 runs (light settings): from 98 s (9 atoms, 75 k-points) to 13 min (18 atoms, 32 k-points, spin-polarised) on 4 vCPUs (Intel Xeon), summing to 40 min.", "VASP, r²SCAN+rVV10 single point, 5 runs (spin-polarised): from 3.1 min (9 atoms, 144 k-points) to 20 min (18 atoms, 72 k-points) on 16 vCPUs, summing to 55 min.", "VASP, r²SCAN+rVV10 single point (36 atoms, 64 k-points, spin-polarised): 37 min on 32 vCPUs (Intel Xeon).", "The learned potential PET-OMat, finite-difference Hessian to precondition DFT's relaxation, 4 runs: from 5 s to 9 s (both of those: 9 atoms) on 4 vCPUs (AMD EPYC), summing to 28 s.", "VASP, r²SCAN+rVV10 relaxation, 4 runs (spin-polarised): from 6.8 min (9 atoms, 75 k-points, 3 steps) to 31 min (18 atoms, 32 k-points, 4 steps) on 16 vCPUs, summing to 63 min.", "VASP, r²SCAN+rVV10 single point with band energies (9 atoms, 256 k-points, bands at 88 k-points, spin-polarised): 9.1 min on 16 vCPUs (Intel Xeon).", "Together these used 56 vCPU-hours."]}}], "notes_on_the_results": {"notes": ["By their coarse meshes of k-points, the list's energies can be several meV off.", "The polarisation is averaged over about 0.1 eV, and is negative since it favours the minority spin.", "This is the lowest state found from seven collinear starts. The list's distances and energies, per Ir, are from rougher runs with fewer k-points, on the structure relaxed from parallel spins. With the full k-points, and relaxed only where that promised a gain, the best other state of short period (spins opposed in half of the pairs at 7.48 Å) lies 22 meV per Ir higher. An order that turns over less often, as with two layers up and two down, or unevenly, as with one spin in four, lies closer to parallel spins, at +8.5 meV per Ir with the full k-points, but isn't counted as the best other state. The list leaves out the state without moments, which lies at +60.", "The Ir ions lie on a symmetry axis and, by a rough count from the net moment, may have their d level partly filled. Uniform strains that split it led to no clearly lower state, but no run started from a Jahn–Teller distortion that alternates from ion to ion. So r²SCAN+rVV10 could have missed a gap that needs such a distortion, or an order of the orbitals or charges.", "It is a half-metal, with its gap in the majority spin.", "The run with the coupling has a gap of 0.07 eV, and the ground state has none without it, where one under 0.05 eV counts as none.", "With spin–orbit coupling, Ir's spin density can point many ways within each atom, and r²SCAN has no unique form for that. The run with it takes the locally collinear form, which follows the spin's direction at each point. The gap and Ir's spin can depend strongly on that choice, and on the code. The projected form, which is our DFT code's default and takes only the spin along one axis, tends to give narrower gaps, and the multicollinear form wider ones. None is known to be the most accurate.", "The integral of the spin density's size, whatever its direction, is 1.04 μB per formula unit with the coupling and 1.06 without it."]}}